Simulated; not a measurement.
{"material": "Si₀.₇₈₁₂₅Ge₀.₂₁₈₇₅/Si₀.₅₆₂₅Ge₀.₄₃₇₅ on Si₀.₅Ge₀.₅(001)", "family": "junctions of silicon, germanium and tin", "design": {"substrate": "Si0.5Ge0.5", "face": "001", "first": "Si0.78125Ge0.21875", "second": "Si0.5625Ge0.4375"}, "junction": "Si₀.₇₈₁₂₅Ge₀.₂₁₈₇₅/Si₀.₅₆₂₅Ge₀.₄₃₇₅ on Si₀.₅Ge₀.₅(001)", "substrate": "Si0.5Ge0.5", "face": "001", "method": "VASP. Each layer is strained to the substrate's lattice and relaxed in r²SCAN+rVV10. Its band edges are HSE06's, plus the shift that spin–orbit coupling gives the valence edge in r²SCAN. A superlattice of the two, relaxed in r²SCAN, lines them up. An alloy's conduction edge is the centre of its lowest unfolded valley. Its valence edge comes from the centre of its cell's three top levels, split again by the standard three-band formula, with its parents' calculated splitting under this strain and the cell's own strength of spin–orbit coupling.", "check_against_measurements": {"summary": "Against 19 measured junctions on (001), the barrier for holes missed by 0.10 eV on average, which passed narrowly. Most were measured by only one laboratory each, 17 have pure silicon as one side, and only three differ in tin, by up to 10%. The four barriers for electrons all join silicon to alloys with at most 35% germanium, so those in germanium-rich or tin alloys are unchecked, as are junctions of germanium with its tin alloys, the (110) face and the gaps.", "properties": {"barrier for holes": {"bar": "met", "least_change_taken_as_resolved": "0.2 eV"}, "barrier for electrons": {"bar": "missed, with only four measured junctions against the six needed, though those were 0.05 eV off on average", "least_change_taken_as_resolved": "0.2 eV"}}}, "limits": "The atoms are at rest and the interfaces abrupt. Each layer is taken as coherent and uniform, whether or not it could be grown so. This method's gaps are mostly too small, by up to about 0.3 eV in cubic III–V compounds, 0.5 in cubic II–VI ones and 0.9 in ZnO, so it can close a narrow gap that is really open. Against the centre of the top levels in cells of 256 atoms, in r²SCAN without spin–orbit coupling, an alloy's valence edge was mostly within 0.04 eV, but up to 0.12 too low in alloys of very unlike anions, whose highest, partly localised level lay up to 0.18 above it. The small cell also mixes the valleys, so the conduction edge can lie 0.3 eV above the cell's lowest level, and is then uncertain by about 0.1.", "definition": "A barrier is the step in energy that a carrier meets in passing from the first layer into the second, as the mean of the superlattice's two interfaces. For electrons it is the second layer's conduction edge less the first's, and for holes the first layer's valence edge less the second's.", "barriers_eV": {"HSE06": {"electrons": 0.207, "holes": -0.091}, "HSE06 with spin–orbit coupling": {"electrons": 0.207, "holes": -0.122}}, "alignment_as_calculated": "of type II, with electrons in the first layer and holes in the second, whose edges lie 0.75 eV apart, though its smaller barrier is near enough to zero for the method's error to change the type", "first_layer": {"material": "Si0.78125Ge0.21875", "cell": "one special quasirandom structure of 32 atoms", "unstrained_a_by_Vegards_law_A": 5.48, "mean_strain_in_plane_percent": 1.11, "strain_along_growth_axis_percent": -1.04, "mean_tensile_stress_in_plane_GPa": 2.1, "mean_bond_lengths_A": {"Ge–Ge": 2.443, "Si–Ge": 2.401, "Si–Si": 2.368}, "band_gap_eV": {"HSE06": 0.883, "HSE06 with spin–orbit coupling": 0.87}, "HSE06_valleys_above_conduction_edge_eV": {"Δ": [0.2, 0.21, 0.0], "X": [0.31, 0.3, 0.12], "L": [0.84, 0.84, 0.84, 0.85], "Γ": [2.16]}, "splitting_of_top_two_valence_bands_from_its_parents_under_this_strain_eV": 0.12, "small_cells_own_highest_level_above_the_valence_edge_eV": 0.004, "structure_before_relaxing": {"cell_A": [[7.836, 0.0, 0.0], [0.0, 7.836, 0.0], [0.0, 0.0, 10.847]], "symbols": ["Si", "Si", "Si", "Si", "Si", "Si", "Si", "Si", "Si", "Si", "Ge", "Si", "Si", "Si", "Ge", "Si", "Si", "Si", "Si", "Si", "Si", "Si", "Si", "Ge", "Ge", "Si", "Si", "Si", "Ge", "Ge", "Ge", "Si"], "positions_A": [[0.0, 0.0, 0.678], [1.959, 0.0, 2.034], [1.959, 1.959, 3.39], [0.0, 1.959, 4.745], [0.0, 0.0, 6.101], [1.959, 0.0, 7.457], [1.959, 1.959, 8.813], [0.0, 1.959, 10.169], [0.0, 3.918, 0.678], [1.959, 3.918, 2.034], [1.959, 5.877, 3.39], [0.0, 5.877, 4.745], [0.0, 3.918, 6.101], [1.959, 3.918, 7.457], [1.959, 5.877, 8.813], [0.0, 5.877, 10.169], [3.918, 0.0, 0.678], [5.877, 0.0, 2.034], [5.877, 1.959, 3.39], [3.918, 1.959, 4.745], [3.918, 0.0, 6.101], [5.877, 0.0, 7.457], [5.877, 1.959, 8.813], [3.918, 1.959, 10.169], [3.918, 3.918, 0.678], [5.877, 3.918, 2.034], [5.877, 5.877, 3.39], [3.918, 5.877, 4.745], [3.918, 3.918, 6.101], [5.877, 3.918, 7.457], [5.877, 5.877, 8.813], [3.918, 5.877, 10.169]]}, "structure_after_relaxing": {"cell_A": [[7.836, 0.0, 0.0], [0.0, 7.836, 0.0], [0.0, 0.0, 10.847]], "symbols": ["Si", "Si", "Si", "Si", "Si", "Si", "Si", "Si", "Si", "Si", "Ge", "Si", "Si", "Si", "Ge", "Si", "Si", "Si", "Si", "Si", "Si", "Si", "Si", "Ge", "Ge", "Si", "Si", "Si", "Ge", "Ge", "Ge", "Si"], "positions_A": [[0.001, 0.008, 0.688], [1.952, 0.024, 2.019], [1.953, 1.948, 3.383], [0.004, 1.952, 4.734], [-0.003, 0.007, 6.091], [1.951, 0.021, 7.426], [1.926, 1.952, 8.79], [-0.001, 1.95, 10.173], [-0.003, 3.908, 0.684], [1.933, 3.894, 2.043], [1.949, 5.888, 3.39], [-0.02, 5.885, 4.766], [0.021, 3.912, 6.072], [1.931, 3.898, 7.452], [1.951, 5.885, 8.813], [0.004, 5.884, 10.219], [3.917, -0.014, 0.707], [5.885, -0.0, 2.039], [5.884, 1.952, 3.389], [3.916, 1.932, 4.709], [3.921, 0.012, 6.095], [5.886, 0.026, 7.433], [5.908, 1.927, 8.812], [3.918, 1.93, 10.145], [3.922, 3.932, 0.703], [5.905, 3.917, 2.064], [5.888, 5.883, 3.397], [3.939, 5.904, 4.742], [3.896, 3.908, 6.076], [5.906, 3.893, 7.459], [5.884, 5.911, 8.837], [3.913, 5.905, 10.194]]}}, "second_layer": {"material": "Si0.5625Ge0.4375", "cell": "one special quasirandom structure of 32 atoms", "unstrained_a_by_Vegards_law_A": 5.527, "mean_strain_in_plane_percent": 0.25, "strain_along_growth_axis_percent": -0.34, "mean_tensile_stress_in_plane_GPa": 0.5, "mean_bond_lengths_A": {"Ge–Ge": 2.44, "Si–Ge": 2.399, "Si–Si": 2.361}, "band_gap_eV": {"HSE06": 0.999, "HSE06 with spin–orbit coupling": 0.955}, "HSE06_valleys_above_conduction_edge_eV": {"Δ": [0.08, 0.08, 0.0], "X": [0.19, 0.2, 0.14], "L": [0.54, 0.54, 0.55, 0.53], "Γ": [1.64]}, "splitting_of_top_two_valence_bands_from_its_parents_under_this_strain_eV": 0.023, "small_cells_own_highest_level_above_the_valence_edge_eV": -0.005, "structure_before_relaxing": {"cell_A": [[7.836, 0.0, 0.0], [0.0, 7.836, 0.0], [0.0, 0.0, 11.028]], "symbols": ["Si", "Si", "Ge", "Si", "Si", "Si", "Ge", "Si", "Ge", "Si", "Si", "Si", "Ge", "Ge", "Si", "Ge", "Si", "Si", "Si", "Si", "Si", "Ge", "Si", "Ge", "Ge", "Ge", "Si", "Ge", "Ge", "Ge", "Si", "Ge"], "positions_A": [[0.0, 0.0, 0.689], [1.959, 0.0, 2.068], [1.959, 1.959, 3.446], [0.0, 1.959, 4.825], [0.0, 0.0, 6.203], [1.959, 0.0, 7.582], [1.959, 1.959, 8.96], [0.0, 1.959, 10.339], [0.0, 3.918, 0.689], [1.959, 3.918, 2.068], [1.959, 5.877, 3.446], [0.0, 5.877, 4.825], [0.0, 3.918, 6.203], [1.959, 3.918, 7.582], [1.959, 5.877, 8.96], [0.0, 5.877, 10.339], [3.918, 0.0, 0.689], [5.877, 0.0, 2.068], [5.877, 1.959, 3.446], [3.918, 1.959, 4.825], [3.918, 0.0, 6.203], [5.877, 0.0, 7.582], [5.877, 1.959, 8.96], [3.918, 1.959, 10.339], [3.918, 3.918, 0.689], [5.877, 3.918, 2.068], [5.877, 5.877, 3.446], [3.918, 5.877, 4.825], [3.918, 3.918, 6.203], [5.877, 3.918, 7.582], [5.877, 5.877, 8.96], [3.918, 5.877, 10.339]]}, "structure_after_relaxing": {"cell_A": [[7.836, 0.0, 0.0], [0.0, 7.836, 0.0], [0.0, 0.0, 11.016]], "symbols": ["Si", "Si", "Ge", "Si", "Si", "Si", "Ge", "Si", "Ge", "Si", "Si", "Si", "Ge", "Ge", "Si", "Ge", "Si", "Si", "Si", "Si", "Si", "Ge", "Si", "Ge", "Ge", "Ge", "Si", "Ge", "Ge", "Ge", "Si", "Ge"], "positions_A": [[-0.007, 0.02, 0.712], [1.951, -0.017, 2.043], [1.959, 1.943, 3.442], [-0.016, 1.922, 4.815], [0.021, -0.006, 6.171], [1.952, -0.016, 7.53], [1.929, 1.914, 8.951], [-0.018, 1.922, 10.345], [0.021, 3.896, 0.687], [1.95, 3.935, 2.095], [1.93, 5.893, 3.414], [0.003, 5.915, 4.788], [-0.008, 3.926, 6.142], [1.95, 3.937, 7.584], [1.958, 5.922, 8.923], [0.003, 5.916, 10.314], [3.924, -0.008, 0.739], [5.884, 0.002, 2.07], [5.878, 1.913, 3.471], [3.935, 1.921, 4.817], [3.898, 0.02, 6.198], [5.885, 0.004, 7.557], [5.906, 1.942, 8.978], [3.937, 1.922, 10.346], [3.897, 3.927, 0.715], [5.886, 3.914, 2.128], [5.905, 5.921, 3.443], [3.914, 5.915, 4.788], [3.926, 3.895, 6.172], [5.886, 3.914, 7.614], [5.878, 5.893, 8.95], [3.915, 5.917, 10.315]]}}, "superlattice_before_relaxing": {"cell_A": [[7.836, 0.0, 0.0], [0.0, 7.836, 0.0], [0.0, 0.0, 32.794]], "symbols": ["Si", "Si", "Si", "Si", "Si", "Si", "Si", "Si", "Si", "Si", "Ge", "Si", "Si", "Si", "Ge", "Si", "Si", "Si", "Si", "Si", "Si", "Si", "Si", "Ge", "Ge", "Si", "Si", "Si", "Ge", "Ge", "Ge", "Si", "Si", "Si", "Si", "Si", "Si", "Si", "Ge", "Si", "Si", "Si", "Si", "Si", "Ge", "Si", "Si", "Si", "Si", "Si", "Ge", "Si", "Si", "Si", "Ge", "Si", "Ge", "Si", "Si", "Si", "Ge", "Ge", "Si", "Ge", "Si", "Si", "Si", "Si", "Si", "Ge", "Si", "Ge", "Ge", "Ge", "Si", "Ge", "Ge", "Ge", "Si", "Ge", "Si", "Si", "Ge", "Si", "Ge", "Si", "Si", "Si", "Si", "Si", "Si", "Si", "Ge", "Ge", "Si", "Ge"], "positions_A": [[0.001, 0.008, 0.688], [1.952, 0.024, 2.019], [1.953, 1.948, 3.383], [0.004, 1.952, 4.734], [7.834, 0.007, 6.091], [1.951, 0.021, 7.426], [1.926, 1.952, 8.79], [7.836, 1.95, 10.173], [7.833, 3.908, 0.684], [1.933, 3.894, 2.043], [1.949, 5.888, 3.39], [7.816, 5.885, 4.766], [0.021, 3.912, 6.072], [1.931, 3.898, 7.452], [1.951, 5.885, 8.813], [0.004, 5.884, 10.219], [3.917, 7.823, 0.707], [5.885, 7.836, 2.039], [5.884, 1.952, 3.389], [3.916, 1.932, 4.709], [3.921, 0.012, 6.095], [5.886, 0.026, 7.433], [5.908, 1.927, 8.812], [3.918, 1.93, 10.145], [3.922, 3.932, 0.703], [5.905, 3.917, 2.064], [5.888, 5.883, 3.397], [3.939, 5.904, 4.742], [3.896, 3.908, 6.076], [5.906, 3.893, 7.459], [5.884, 5.911, 8.837], [3.913, 5.905, 10.194], [0.001, 0.008, 11.535], [1.952, 0.024, 12.865], [1.953, 1.948, 14.229], [0.004, 1.952, 15.581], [7.833, 3.908, 11.531], [1.933, 3.894, 12.89], [1.949, 5.888, 14.237], [7.816, 5.885, 15.612], [3.917, 7.823, 11.553], [5.885, 7.836, 12.886], [5.884, 1.952, 14.235], [3.916, 1.932, 15.556], [3.922, 3.932, 11.549], [5.905, 3.917, 12.911], [5.888, 5.883, 14.243], [3.939, 5.904, 15.588], [7.829, 0.02, 16.982], [1.951, 7.819, 18.312], [1.959, 1.943, 19.712], [7.82, 1.922, 21.085], [0.021, 7.83, 22.441], [1.952, 7.82, 23.8], [1.929, 1.914, 25.221], [7.818, 1.922, 26.615], [0.021, 3.896, 16.957], [1.95, 3.935, 18.365], [1.93, 5.893, 19.684], [0.003, 5.915, 21.057], [7.828, 3.926, 22.412], [1.95, 3.937, 23.854], [1.958, 5.922, 25.193], [0.003, 5.916, 26.584], [3.924, 7.828, 17.009], [5.884, 0.002, 18.34], [5.878, 1.913, 19.741], [3.935, 1.921, 21.086], [3.898, 0.02, 22.468], [5.885, 0.004, 23.827], [5.906, 1.942, 25.248], [3.937, 1.922, 26.616], [3.897, 3.927, 16.985], [5.886, 3.914, 18.398], [5.905, 5.921, 19.713], [3.914, 5.915, 21.057], [3.926, 3.895, 22.442], [5.886, 3.914, 23.884], [5.878, 5.893, 25.219], [3.915, 5.917, 26.584], [7.829, 0.02, 27.998], [1.951, 7.819, 29.329], [1.959, 1.943, 30.728], [7.82, 1.922, 32.101], [0.021, 3.896, 27.973], [1.95, 3.935, 29.381], [1.93, 5.893, 30.7], [0.003, 5.915, 32.074], [3.924, 7.828, 28.025], [5.884, 0.002, 29.356], [5.878, 1.913, 30.757], [3.935, 1.921, 32.103], [3.897, 3.927, 28.001], [5.886, 3.914, 29.414], [5.905, 5.921, 30.729], [3.914, 5.915, 32.074]]}, "superlattice_after_relaxing": {"cell_A": [[7.836, 0.0, 0.0], [0.0, 7.836, 0.0], [0.0, 0.0, 32.794]], "symbols": ["Si", "Si", "Si", "Si", "Si", "Si", "Si", "Si", "Si", "Si", "Ge", "Si", "Si", "Si", "Ge", "Si", "Si", "Si", "Si", "Si", "Si", "Si", "Si", "Ge", "Ge", "Si", "Si", "Si", "Ge", "Ge", "Ge", "Si", "Si", "Si", "Si", "Si", "Si", "Si", "Ge", "Si", "Si", "Si", "Si", "Si", "Ge", "Si", "Si", "Si", "Si", "Si", "Ge", "Si", "Si", "Si", "Ge", "Si", "Ge", "Si", "Si", "Si", "Ge", "Ge", "Si", "Ge", "Si", "Si", "Si", "Si", "Si", "Ge", "Si", "Ge", "Ge", "Ge", "Si", "Ge", "Ge", "Ge", "Si", "Ge", "Si", "Si", "Ge", "Si", "Ge", "Si", "Si", "Si", "Si", "Si", "Si", "Si", "Ge", "Ge", "Si", "Ge"], "positions_A": [[-0.005, 0.001, 0.667], [1.95, 0.03, 1.997], [1.947, 1.95, 3.369], [0.004, 1.954, 4.729], [7.834, 0.007, 6.084], [1.951, 0.023, 7.424], [1.925, 1.953, 8.79], [7.837, 1.95, 10.178], [7.828, 3.919, 0.666], [1.932, 3.892, 2.021], [1.954, 5.89, 3.37], [7.819, 5.886, 4.752], [0.022, 3.915, 6.065], [1.929, 3.899, 7.449], [1.95, 5.886, 8.815], [0.005, 5.885, 10.23], [3.924, 7.86, 0.693], [5.886, 7.834, 2.03], [5.89, 1.954, 3.377], [3.915, 1.932, 4.695], [3.921, 0.015, 6.088], [5.886, 0.026, 7.429], [5.91, 1.928, 8.813], [3.916, 1.932, 10.148], [3.928, 3.895, 0.681], [5.905, 3.923, 2.053], [5.884, 5.885, 3.39], [3.937, 5.907, 4.735], [3.894, 3.907, 6.068], [5.908, 3.895, 7.455], [5.885, 5.913, 8.841], [3.912, 5.904, 10.2], [0.002, 0.012, 11.547], [1.957, 0.025, 12.877], [1.957, 1.945, 14.251], [0.002, 1.925, 15.591], [7.833, 3.906, 11.542], [1.93, 3.893, 12.909], [1.949, 5.89, 14.255], [7.806, 5.908, 15.62], [3.916, 7.824, 11.557], [5.879, 7.839, 12.892], [5.878, 1.948, 14.255], [3.916, 1.933, 15.593], [3.92, 3.932, 11.563], [5.906, 3.914, 12.925], [5.886, 5.887, 14.247], [3.947, 5.902, 15.602], [7.828, 0.006, 16.971], [1.959, 7.813, 18.293], [1.961, 1.941, 19.694], [7.823, 1.919, 21.075], [0.022, 7.827, 22.433], [1.952, 7.817, 23.796], [1.929, 1.91, 25.223], [7.819, 1.92, 26.621], [0.014, 3.909, 16.955], [1.956, 3.937, 18.351], [1.936, 5.892, 19.673], [0.002, 5.916, 21.041], [7.828, 3.925, 22.403], [1.951, 3.937, 23.852], [1.959, 5.922, 25.194], [0.005, 5.917, 26.589], [3.926, 7.835, 16.963], [5.878, 0.009, 18.324], [5.876, 1.907, 19.74], [3.932, 1.918, 21.081], [3.897, 0.019, 22.464], [5.886, 0.002, 23.825], [5.906, 1.939, 25.252], [3.937, 1.918, 26.625], [3.903, 3.918, 16.96], [5.88, 3.904, 18.397], [5.9, 5.922, 19.696], [3.916, 5.915, 21.052], [3.927, 3.893, 22.438], [5.887, 3.913, 23.884], [5.878, 5.894, 25.223], [3.913, 5.92, 26.592], [7.83, 0.02, 28.009], [1.945, 7.82, 29.351], [1.955, 1.947, 30.752], [7.807, 1.953, 32.126], [0.025, 3.896, 27.977], [1.949, 3.934, 29.394], [1.923, 5.888, 30.719], [0.004, 5.884, 32.112], [3.924, 7.827, 28.046], [5.891, -0.001, 29.377], [5.882, 1.925, 30.758], [3.947, 1.926, 32.106], [3.892, 3.928, 28.007], [5.886, 3.919, 29.412], [5.912, 5.911, 30.748], [3.913, 5.913, 32.081]]}, "run_times": ["r²SCAN+rVV10 relaxation of a strained layer in VASP, 2 runs (32 atoms): 848 to 1,330 s each on 16 vCPUs (AMD EPYC).", "r²SCAN and HSE06 levels of a strained layer in VASP, 2 runs (32 atoms): 970 to 1,270 s each on 16 vCPUs (AMD EPYC).", "r²SCAN levels of a strained layer, without and with spin–orbit coupling, in VASP, 2 runs (32 atoms): 322 to 476 s each on 16 vCPUs (Intel Xeon).", "r²SCAN relaxation of the superlattice in VASP (96 atoms): 2,905 s on 60 vCPUs (AMD EPYC)."]}